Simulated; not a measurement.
{"formula": "Mn2Co2NiRhGa2", "space_group": "P-4m2", "property": "orbital make-up of the electronic states", "method": {"name": "r²SCAN, with Löwdin's projections of the states", "program": "our DFT code", "known_error": "In our tests on 61 crystals, our DFT code and VASP agreed within 0.05 eV on a centre and 1 point on a share nine times in ten, but another choice of orbitals often changes a share by 10 to 60% of itself, and typically moves a centre by 0.1 eV, or by 0.3 for an early metal's d and 0.7 for a metal's p."}, "notes": ["Our DFT code projects the states on free atoms' orbitals, made orthogonal by Löwdin's method, and our own script averages over energy, so counts and shares are approximate.", "A shell's centre is the mean energy of the middle 80% of its filled states, over all its element's atoms, and its marks are the means around their 10% and 90% points. Its count includes its share of the bonds, so a formally empty shell has one too.", "Energies are from the Fermi level, and states are counted down to −12 eV, or −17 for Ga 4s and Ga 4p. A shell may have gaps between its marks, so its centre is a mean and needn't be a level. Weight in a distant band can pull a mark far out, and the centre too.", "Densities of states are of both spins, and are converged to about 5%, except beside narrow peaks and in dips. Those at the Fermi level are averaged over about 0.1 eV, so beside a steep edge they take in its tail.", "The rest of the states lies in shells that aren't named, such as most elements' outer s, or in no orbital, as between the atoms. Most metals' empty p shells aren't projected on, so their neighbours' counts and shares take in part of that weight.", "The remaining notes are on the crystal's structure and ground state.", "r²SCAN puts the magnetic metals Cr, Fe and Co too low in energy beside many of their compounds, so one that has been made can seem unstable, most of all where that element is among its competing phases.", "r²SCAN can give a metal moments that are too large, or that the real one lacks, and can choose the wrong order."], "structure": {"cell": {"a": 4.105, "c": 5.828}, "sites": [["Mn", "2g", 0, 0.5, 0.2428], ["Co", "1a", 0, 0, 0], ["Co", "1c", 0.5, 0.5, 0.5], ["Ni", "1b", 0.5, 0.5, 0], ["Rh", "1d", 0, 0, 0.5], ["Ga", "2g", 0, 0.5, 0.7564]], "relaxed_in": "r²SCAN", "starting_structure": "a calculated one from the Open Quantum Materials Database"}, "values": {"filled_shells": {"Mn 3d": {"electrons_per_atom": 5.7, "centre_eV": -2.38, "lower_mark_eV": -4.4, "upper_mark_eV": -0.7}, "Co 3d": {"electrons_per_atom": 7.9, "centre_eV": -1.76, "lower_mark_eV": -3.8, "upper_mark_eV": -0.6}, "Ni 3d": {"electrons_per_atom": 8.8, "centre_eV": -2.23, "lower_mark_eV": -3.8, "upper_mark_eV": -1.1}, "Rh 4d": {"electrons_per_atom": 8.4, "centre_eV": -2.88, "lower_mark_eV": -4.9, "upper_mark_eV": -0.9}, "Ga 4s": {"electrons_per_atom": 1.2, "centre_eV": -7.49, "lower_mark_eV": -9.2, "upper_mark_eV": -3.0}, "Ga 4p": {"electrons_per_atom": 2.7, "centre_eV": -3.75, "lower_mark_eV": -6.2, "upper_mark_eV": -1.0}}, "states_at_the_fermi_level_per_eV_per_atom": 0.35, "mean_states_per_eV_per_atom_in_ranges_from_the_fermi_level": {"−1.5 to 0 eV": 1.34, "−0.3 to 0 eV": 0.45, "0 to 0.3 eV": 0.3, "0 to 1.5 eV": 0.33}, "shares_at_the_fermi_level_percent": {"Co 3d": 28, "Mn 3d": 25, "Rh 4d": 15, "Ga 4p": 14, "Ni 3d": 7, "Ga 4s": 2, "the rest": 9}, "states_at_the_fermi_level_per_eV_per_atom_of_its_element": {"Mn 3d": 0.36, "Co 3d": 0.4, "Ni 3d": 0.19, "Rh 4d": 0.43, "Ga 4s": 0.022, "Ga 4p": 0.19}}, "ground_state": {"method": "r²SCAN", "program": "our DFT code", "energy_above_hull_meV_per_atom": 25, "magnetic_order": "ferromagnetic"}, "notes_on_the_results": {"notes": ["Within 1.5 eV of the Fermi level the density of states, per eV and atom and averaged over about 0.1 eV, is highest (2.53) at the lower end of that range. Within 1.5 eV of the Fermi level it is lowest (0.19) at +0.65 eV."]}, "run_times": {"this_property": ["Our DFT code, r²SCAN single point with density of states (8 atoms, 486 k-points, 2,816-point k-mesh for the density of states, spin-polarised): 62 s on 16 vCPUs (AMD EPYC)."]}}